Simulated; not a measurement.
{"material": "amorphous SiO₂/largely crystalline HfO₂ with an oxide layer of 50% Be and 50% Ho, at 10.9×10¹⁴ cations/cm²", "family": "thinner and thicker dipole layers between amorphous silica and largely crystalline hafnia", "design": {"dopant": "Ho", "codopant": "Be", "share": 50, "cations": 12}, "added_cations_1e14_per_cm2": {"Be": 5.44, "Ho": 5.44}, "method": "Learned potentials made this structure. NEP89 quenched the two films, and PET-MAD relaxed them, and then, with every mass set to 25 u, melted the middle of the stack at 5000 K, held it at 3200 K for 4.5 ps, cooled it to 1400 K in 9 ps and then to 100 K, and relaxed it. r²SCAN in our DFT code at 500 eV (PAW, Γ point, dipole correction) then relaxed it for up to 12 steps, towards 0.12 eV/Å. Atoms tagged 0 stayed where the potentials put them, and those tagged 2 moved as one body. The undoped stacks' and crystalline oxides' values were calculated beforehand in our DFT code, with the same PAW files. A threshold shift is the vacuum step of a blank, which is the same stack with a layer of HfO₂, less this stack's. The learned potential is poor for open 4f shells, so it melted Y in place of Ho, and only the DFT relaxation tells the two apart. There Ho is trivalent, with its 4f electrons held in the core, so their levels are left out of the gap. The blank's layer has as many cations as this one. What HSE06 adds to the blank is taken from a blank with eight. No cell was tested for whether bonds still join the silica to the hafnia.", "check_against_measurements": "At this dose the method failed its check. With La, Al and Y, mean shifts from the blank were 0.37 V off, where predicting no shift gives 0.29, though the three came out in the measured order. From the stack with no layer, which wasn't the check's zero, they were 0.20 V off. The measured values were interpolated or scaled from other doses, and the other elements and quantities are unchecked at this one. No measured shift was compared for Be. No measured shift was compared for Ho.", "limits": "There is no silicon channel, gate metal or fixed charge, and the layer was put at the interface by hand. The potentials have no explicit long-range electrostatics. PET-MAD's energies favour large dipoles more than r²SCAN's do, so it probably exaggerates differences between layers. The slab's free faces can set its gap. The melt's height is fixed by an assumed volume for each oxide, which the added thickness mostly repeats.", "note": "This is one small glass. Its step scatters from glass to glass by 0.6 to 1.2 V, depending on the layer, so only the mean of many is a prediction. A state's shares are as our DFT code divides it among the atoms, and another division would give other shares.", "caution": "Some of these results are doubtful; see the notes after them.", "zero_of_the_shifts": "The blank only adds HfO₂ to HfO₂, which should shift nothing, yet its vacuum step lies 0.41 ± 0.05 V from that of the stack with no layer, for an unknown cause. So the zero of these shifts is unsure by about that much, and those from the blank were mostly more negative than the measured ones. This layer's mean shift is negative from the blank and positive from the stack with no layer, so the calculation doesn't show which way it moves a threshold.", "threshold_shift_of_all_cells_V": {"mean": -0.375, "standard_error": 0.075, "cells": 128, "mean_from_the_stack_with_no_layer": 0.035}, "r2SCAN": {"vacuum_step_hafnia_less_silica_eV": -2.93, "slab_gap_eV": 1.69, "highest_filled_state_shares": {"O": 0.94, "Si": 0.06, "Hf": 0.0, "Ho": 0.0, "Be": 0.0}, "lowest_empty_state_shares": {"O": 0.4, "Si": 0.0, "Hf": 0.6, "Ho": 0.0, "Be": 0.0}, "threshold_shift_V": 1.06, "largest_force_left_eV_per_angstrom": 0.074, "dopants": {"Be": {"effective_coordination_number": 3.13, "oxygen_bond_angstrom": 1.57, "share_of_its_oxygens_on_Si": 0.53, "share_of_its_oxygens_on_Hf": 0.53}, "Ho": {"effective_coordination_number": 5.39, "oxygen_bond_angstrom": 2.267, "share_of_its_oxygens_on_Si": 0.55, "share_of_its_oxygens_on_Hf": 0.48}}, "Si_O_Si_bridges": 38, "oxygens_on_one_Si": 20, "O_O_bonds": 0}, "structure_from_the_learned_potentials": {"cell_angstrom": [10.5, 10.5, 29.0], "elements": "O Si Si O Si Si O O O O O O O O Si Si O Si O O Si O Si O O O O O O O O O Si Si Si Si O Si O O O O O O O O O Si Si Si O O Si O Si Si Si O O Si O Si O O O O O O O O Si O O O O Hf O Hf Hf O O Hf O O Hf O O O O O O O O O Hf O O O O Hf Hf O Hf Hf Hf O O Hf O Hf O O Hf Hf Hf O Hf O Hf Hf O Hf O O O O O O O O O O O O Hf O O Hf O O Hf Hf O O O Ho Be O O Ho Ho Ho O O O Be O O Ho O O Be Be O Be Ho O O Be O O", "tags": "001111010100100111101010100001111000001110011111100001000101111000001001212112212111211222221112121212211222212222211212111111122121111222211212111111111111111111111111111", "positions_angstrom": [[3.792, 8.636, 7.523], [7.759, 6.128, 5.79], [0.667, 1.231, 8.717], [4.64, 4.285, 16.06], [0.286, 8.654, 8.891], [8.876, 9.427, 14.179], [2.529, 9.743, 5.594], [6.55, 4.824, 11.325], [0.84, 8.974, 7.397], [9.675, 7.459, 8.746], [9.82, 1.981, 7.925], [0.315, 0.647, 5.905], [1.248, 8.29, 10.125], [5.934, 2.507, 5.499], [5.158, 8.145, 8.264], [5.66, 9.765, 10.726], [8.454, 0.459, 14.567], [4.956, 1.532, 12.433], [3.482, 1.342, 16.156], [5.305, 6.587, 7.882], [0.756, 2.168, 11.498], [7.894, 6.068, 7.401], [5.462, 3.89, 10.571], [7.062, 10.428, 5.454], [6.373, 2.88, 9.704], [6.581, 5.103, 5.342], [7.075, 1.338, 7.652], [5.059, 8.904, 5.216], [7.426, 7.683, 5.381], [5.06, 8.577, 9.824], [4.399, 4.827, 9.723], [6.605, 0.377, 9.962], [8.08, 5.405, 11.277], [0.003, 4.905, 5.929], [1.467, 10.311, 6.678], [2.9, 5.617, 5.723], [6.392, 8.9, 7.521], [5.436, 4.038, 5.807], [3.111, 5.774, 14.455], [5.903, 0.2, 15.304], [9.052, 4.528, 12.246], [0.161, 3.307, 5.775], [8.515, 2.015, 5.603], [8.043, 6.901, 11.79], [9.592, 9.541, 12.712], [4.653, 2.934, 11.669], [3.996, 1.368, 13.765], [10.325, 4.286, 13.175], [6.018, 1.543, 8.817], [7.073, 1.446, 6.033], [10.377, 5.223, 7.528], [4.625, 1.343, 8.231], [3.629, 8.592, 5.887], [8.712, 5.203, 9.771], [6.535, 8.962, 5.882], [9.963, 1.967, 6.305], [4.356, 5.309, 8.147], [9.686, 1.898, 11.45], [9.2, 5.596, 5.208], [4.319, 0.406, 15.128], [4.571, 0.191, 11.536], [4.329, 5.768, 15.488], [10.464, 10.313, 9.346], [1.372, 5.433, 5.255], [4.016, 4.548, 5.136], [2.956, 5.472, 7.348], [5.168, 4.098, 7.422], [2.117, 0.875, 7.752], [10.204, 3.07, 14.26], [3.246, 7.139, 5.315], [9.157, 5.873, 8.38], [6.736, 9.205, 11.774], [4.26, 7.434, 23.864], [8.74, 5.359, 14.837], [0.762, 10.248, 23.819], [5.898, 10.421, 19.535], [4.166, 9.098, 20.169], [0.762, 3.628, 22.329], [4.262, 8.88, 22.342], [7.477, 2.513, 15.518], [6.014, 5.043, 21.848], [0.487, 4.096, 17.851], [0.651, 4.406, 20.017], [9.966, 6.684, 19.55], [4.261, 3.627, 22.332], [0.267, 5.784, 16.95], [5.657, 8.988, 18.027], [6.014, 10.293, 21.858], [0.761, 4.994, 23.804], [7.759, 10.247, 23.819], [7.764, 4.995, 23.804], [2.512, 5.042, 21.848], [6.494, 1.474, 12.993], [9.705, 8.679, 15.356], [2.409, 0.07, 19.8], [7.759, 2.19, 23.86], [7.773, 7.079, 16.855], [7.759, 7.434, 23.863], [1.504, 1.046, 12.44], [6.011, 6.29, 23.434], [3.84, 7.962, 18.413], [4.26, 2.188, 23.862], [0.762, 8.882, 22.345], [7.707, 2.446, 18.583], [2.75, 5.215, 19.767], [2.512, 2.513, 22.047], [9.512, 7.767, 22.053], [7.762, 8.881, 22.343], [9.51, 10.294, 21.863], [6.066, 4.978, 19.78], [6.011, 7.767, 22.052], [2.511, 10.294, 21.86], [9.511, 6.288, 23.434], [9.51, 1.046, 23.443], [2.511, 6.289, 23.434], [2.048, 7.024, 19.085], [8.358, 7.585, 18.698], [0.762, 2.19, 23.859], [9.561, 0.002, 19.63], [6.011, 1.042, 23.441], [2.533, 4.085, 18.17], [10.045, 6.603, 15.372], [1.572, 7.982, 15.768], [0.761, 9.055, 20.281], [10.017, 8.925, 18.161], [4.061, 1.093, 19.465], [6.125, 1.32, 18.09], [9.51, 2.515, 22.049], [4.266, 10.246, 23.816], [3.725, 9.41, 14.961], [4.262, 4.993, 23.805], [4.47, 6.282, 19.352], [7.692, 3.722, 20.209], [2.102, 7.92, 13.274], [0.801, 9.496, 16.685], [9.512, 5.042, 21.847], [6.01, 2.514, 22.048], [7.76, 3.629, 22.33], [2.512, 7.768, 22.052], [2.407, 9.54, 18.011], [9.437, 1.972, 15.923], [2.511, 1.044, 23.442], [7.849, 9.094, 19.971], [0.762, 7.434, 23.863], [0.854, 2.778, 16.484], [8.132, 0.62, 11.707], [0.671, 7.734, 19.395], [1.267, 2.097, 9.952], [7.255, 6.469, 19.759], [1.202, 9.351, 11.919], [6.12, 8.261, 15.838], [1.844, 2.111, 14.566], [4.194, 7.012, 16.624], [5.78, 6.258, 14.886], [6.288, 3.956, 18.045], [2.601, 8.384, 14.679], [0.752, 1.124, 19.569], [9.123, 0.997, 17.736], [4.324, 2.713, 17.759], [7.814, 1.036, 20.007], [0.575, 0.519, 15.426], [2.022, 6.399, 13.638], [7.383, 8.011, 12.504], [0.568, 5.7, 13.738], [6.981, 1.235, 14.66], [7.068, 4.676, 15.962], [9.015, 3.585, 17.413], [4.29, 3.868, 20.208], [10.025, 5.429, 20.411], [7.565, 8.464, 14.032], [1.067, 3.613, 12.258]]}, "structure_after_r2SCAN": {"cell_angstrom": [10.5, 10.5, 29.0], "elements": "O Si Si O Si Si O O O O O O O O Si Si O Si O O Si O Si O O O O O O O O O Si Si Si Si O Si O O O O O O O O O Si Si Si O O Si O Si Si Si O O Si O Si O O O O O O O O Si O O O O Hf O Hf Hf O O Hf O O Hf O O O O O O O O O Hf O O O O Hf Hf O Hf Hf Hf O O Hf O Hf O O Hf Hf Hf O Hf O Hf Hf O Hf O O O O O O O O O O O O Hf O O Hf O O Hf Hf O O O Ho Be O O Ho Ho Ho O O O Be O O Ho O O Be Be O Be Ho O O Be O O", "tags": "001111010100100111101010100001111000001110011111100001000101111000001001212112212111211222221112121212211222212222211212111111122121111222211212111111111111111111111111111", "positions_angstrom": [[3.792, 8.636, 7.523], [7.759, 6.128, 5.79], [0.679, 1.238, 8.691], [4.507, 4.307, 15.833], [0.295, 8.637, 8.881], [8.806, 9.474, 14.027], [2.529, 9.743, 5.594], [6.494, 4.844, 11.322], [0.84, 8.974, 7.397], [9.668, 7.458, 8.75], [9.82, 1.981, 7.925], [0.315, 0.647, 5.905], [1.263, 8.256, 10.1], [5.934, 2.507, 5.499], [5.158, 8.145, 8.264], [5.628, 9.8, 10.668], [8.393, 0.515, 14.372], [4.892, 1.554, 12.329], [3.425, 1.359, 16.037], [5.305, 6.587, 7.882], [0.725, 2.232, 11.416], [7.894, 6.068, 7.401], [5.426, 3.904, 10.544], [7.062, 10.428, 5.454], [6.368, 2.886, 9.72], [6.581, 5.103, 5.342], [7.075, 1.338, 7.652], [5.059, 8.904, 5.216], [7.426, 7.683, 5.381], [5.05, 8.57, 9.82], [4.368, 4.844, 9.717], [6.605, 0.394, 9.932], [8.019, 5.419, 11.223], [0.003, 4.905, 5.929], [1.467, 10.311, 6.678], [2.9, 5.617, 5.723], [6.392, 8.9, 7.521], [5.436, 4.038, 5.807], [3.014, 5.85, 14.236], [5.86, 0.221, 15.159], [8.981, 4.533, 12.186], [0.161, 3.307, 5.775], [8.515, 2.015, 5.603], [8.006, 6.924, 11.71], [9.521, 9.57, 12.565], [4.576, 2.973, 11.624], [3.942, 1.394, 13.667], [10.304, 4.35, 13.039], [6.005, 1.566, 8.792], [7.073, 1.446, 6.033], [10.377, 5.223, 7.528], [4.625, 1.343, 8.231], [3.629, 8.592, 5.887], [8.673, 5.186, 9.743], [6.535, 8.962, 5.882], [9.963, 1.967, 6.305], [4.356, 5.309, 8.147], [9.658, 1.95, 11.387], [9.2, 5.596, 5.208], [4.274, 0.428, 15.01], [4.512, 0.214, 11.45], [4.227, 5.798, 15.263], [10.516, 10.313, 9.38], [1.372, 5.433, 5.255], [4.016, 4.548, 5.136], [2.956, 5.472, 7.348], [5.168, 4.098, 7.422], [2.117, 0.875, 7.752], [10.217, 3.166, 14.16], [3.246, 7.139, 5.315], [9.157, 5.873, 8.38], [6.697, 9.257, 11.732], [4.132, 7.478, 23.621], [8.64, 5.397, 14.704], [0.635, 10.292, 23.576], [5.761, 10.479, 19.29], [4.041, 9.148, 19.936], [0.634, 3.672, 22.086], [4.135, 8.924, 22.099], [7.397, 2.556, 15.35], [5.886, 5.087, 21.604], [0.399, 4.137, 17.644], [0.536, 4.43, 19.798], [9.862, 6.71, 19.321], [4.134, 3.671, 22.088], [0.196, 5.812, 16.713], [5.516, 9.058, 17.784], [5.886, 10.337, 21.614], [0.633, 5.037, 23.561], [7.632, 10.291, 23.575], [7.636, 5.038, 23.561], [2.384, 5.086, 21.605], [6.438, 1.507, 12.867], [9.633, 8.755, 15.214], [2.294, 0.123, 19.567], [7.632, 2.234, 23.617], [7.636, 7.138, 16.663], [7.632, 7.478, 23.62], [1.468, 1.131, 12.382], [5.883, 6.334, 23.191], [3.716, 8.017, 18.163], [4.132, 2.232, 23.619], [0.634, 8.925, 22.101], [7.593, 2.492, 18.338], [2.652, 5.286, 19.538], [2.385, 2.557, 21.804], [9.384, 7.811, 21.809], [7.634, 8.925, 22.1], [9.383, 10.337, 21.619], [5.957, 5.043, 19.536], [5.883, 7.81, 21.808], [2.383, 10.338, 21.617], [9.383, 6.332, 23.191], [9.382, 1.09, 23.2], [2.384, 6.333, 23.191], [1.934, 7.084, 18.855], [8.247, 7.629, 18.486], [0.634, 2.234, 23.616], [9.438, 0.049, 19.393], [5.883, 1.086, 23.198], [2.446, 4.166, 17.948], [9.924, 6.659, 15.178], [1.511, 8.053, 15.616], [0.647, 9.09, 20.048], [9.906, 8.952, 17.952], [3.94, 1.159, 19.264], [5.99, 1.393, 17.876], [9.383, 2.558, 21.806], [4.138, 10.29, 23.573], [3.706, 9.42, 14.839], [4.135, 5.037, 23.561], [4.365, 6.354, 19.134], [7.562, 3.76, 19.971], [2.014, 8.031, 13.122], [0.699, 9.558, 16.484], [9.385, 5.086, 21.604], [5.882, 2.558, 21.805], [7.632, 3.673, 22.087], [2.384, 7.812, 21.809], [2.309, 9.605, 17.794], [9.375, 2.021, 15.715], [2.384, 1.088, 23.199], [7.722, 9.14, 19.741], [0.634, 7.478, 23.62], [0.799, 2.752, 16.366], [8.092, 0.677, 11.61], [0.548, 7.775, 19.148], [1.265, 2.147, 9.893], [7.171, 6.511, 19.574], [1.126, 9.452, 11.788], [6.01, 8.284, 15.629], [1.81, 2.142, 14.445], [4.109, 7.025, 16.416], [5.69, 6.28, 14.681], [6.183, 4.022, 17.8], [2.538, 8.446, 14.525], [0.624, 1.167, 19.37], [9.024, 1.023, 17.516], [4.218, 2.794, 17.571], [7.692, 1.084, 19.769], [0.514, 0.569, 15.212], [1.924, 6.505, 13.441], [7.34, 8.044, 12.398], [0.474, 5.803, 13.559], [6.912, 1.269, 14.496], [6.939, 4.707, 15.736], [8.939, 3.624, 17.214], [4.184, 3.922, 19.963], [9.899, 5.449, 20.168], [7.521, 8.473, 13.931], [1.038, 3.694, 12.13]]}, "notes_on_the_results": {"known_limit": "Where our DFT code holds a lanthanide's 4f shell in the core, it uses pslibrary's PAW files with an added f projector. That projector was set by agreement with VASP, so a repeat in VASP isn't wholly independent. "}, "run_times": ["melt and quench of 2 cells with the learned potential PET-MAD, 64 runs (171 atoms): 2,297 to 5,352 s each on 4 vCPUs (AMD EPYC, Intel Xeon).", "r²SCAN relaxation in our DFT code, 128 runs (171 atoms): 134 to 730 s each on 16 vCPUs (AMD EPYC, Intel Xeon).", "HSE06 single point in our DFT code, 4 runs (171 atoms): 404 to 484 s each on 16 vCPUs (AMD EPYC)."]}